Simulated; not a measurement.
{"formula": "Nb3Ag2", "space_group": "I4/mmm", "property": "plasma frequency and Fermi velocity", "method": {"name": "r²SCAN", "program": "The DFT code and BoltzTraP2 26.3.1", "known_error": "In our tests on 28 metals, its plasma frequencies missed the measured ones by 13% in the median and were mostly too high, most of all in the magnets Fe and FeSn, at 1.7 and 2.6 times the measured."}, "notes": ["BoltzTraP2 interpolated the bands from 525 irreducible k-points. The sums over the Fermi surface are at 300 K, without spin–orbit coupling. The plasma frequency is Drude's, unscreened. All electrons are taken to have one mean free path λ, which isn't calculated. Correlations that make electrons heavier are left out."], "structure": {"cell": {"a": 3.374, "c": 15.528}, "sites": [["Nb", "2a", 0, 0, 0], ["Nb", "4e", 0, 0, 0.4039], ["Ag", "4e", 0, 0, 0.2027]], "relaxed_in": "r²SCAN", "starting_structure": "a calculated one from the Open Quantum Materials Database"}, "values": {"plasma_frequency_eV": 4.58, "rms_fermi_velocity_1e5_m_per_s": 4.58, "resistivity_times_mean_free_path_1e-16_ohm_m2": 11.5, "lowest_plasma_frequency_eV": 4.18, "highest_plasma_frequency_eV": 4.76, "resistivity_times_mean_free_path_along_best_axis_1e-16_ohm_m2": 10.6, "resistivity_times_mean_free_path_along_worst_axis_1e-16_ohm_m2": 13.8}, "ground_state": {"method": "r²SCAN", "program": "dft", "energy_above_hull_meV_per_atom": 112, "magnetic_order": "none"}, "notes_on_the_results": {"notes": ["The plasma frequency is 4.76 eV in the ab plane and 4.18 along c, with a root mean square of 4.58. On their own k-mesh, these sums have 0.68 states per eV and atom at the Fermi level.", "The resistivity times λ is 10.6 × 10⁻¹⁶ Ω m² in the ab plane and 13.8 along c, with a harmonic mean of 11.5."]}, "run_times": {"this_property": ["r²SCAN single point with band energies, 4 runs (5 atoms, 512 k-points): from 10 s (bands at 87 k-points) to 20 s (bands at 320 k-points) on 4 vCPUs (AMD EPYC), summing to 63 s.", "r²SCAN single point with band energies (5 atoms, 512 k-points, bands at 525 k-points): 9 s on 16 vCPUs (AMD EPYC).", "BoltzTraP2, band interpolation and Boltzmann transport, 3 runs (5 atoms, 5 bands): from 6 s (87 irreducible k-points) to 7 s (525 irreducible k-points) on 4 vCPUs (Intel Xeon), summing to 19 s.", "Together these used 7.9 vCPU-minutes."]}}